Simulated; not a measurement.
{"molecule": "GaMe2(dmp)", "what": "The cross section and rate for the ionisation of (3-dimethylaminopropyl)dimethylgallium by electrons, with its polarisability, in the gas", "formula": "C7H18GaN", "ligands": {"Me": "methyl", "dmp": "3-dimethylaminopropyl"}, "about": "Each species is calculated as one molecule in vacuum, in its lowest form found. Molecules are chosen to fill series, and some have never been made.", "series": ["The ions of MMe2(dmp), in the gas", "The ions of GaMe2X, in the gas"], "method": {"structure": "The lowest form found of the neutral, a singlet, from starts that the learned potential OrbMol-v2 proposed. It was relaxed in ωB97X-D3(BJ), in PySCF.", "cross_section": "The binary-encounter-Bethe (BEB) model of Kim and Rudd (Phys. Rev. A 50, 3954), a formula with no fitted constant, on the binding and kinetic energies of Hartree–Fock orbitals from PySCF 2.15.1. Those are in def2-TZVP. The level with the largest share (100%) of the orbital that ωB97X-D3(BJ)'s ion lacks is moved to ωB97M-V's vertical ionisation energy, as is any that lies above that, and the others keep Hartree–Fock's energies, which are often too deep. The rates depend strongly on those levels, so they're rougher than the peak. It's the total over all the ions that a collision gives, but leaves out excitation followed by autoionisation. Orbitals of like energies are listed together. Atoms beyond Ne have that basis uncontracted, and SBKJC core potentials, after Huo and Kim (Chem. Phys. Lett. 319, 576). Ionisation from those cores is left out.", "on_G₀W₀'s_levels": "The same sum, on ωB97X-D3(BJ)'s orbitals in that basis, with their binding energies from PySCF's G₀W₀ (density-fitted, by analytic continuation), and with no level moved. Each estimates a band of the photoelectron spectrum, without spin–orbit coupling, though beyond about 20 eV a real band often breaks up into satellites. Levels that DFT puts deeper than 40 eV only keep DFT's energies, and are marked so. A level's make-up is Löwdin's, in the free atoms' orbitals.", "dipole_and_polarisability": "ωB97M-V without its VV10 term, in PySCF, with all electrons in x2c-TZVPPall and diffuse functions. The polarisability is the electronic part alone, from the dipole in small static fields."}, "checks_against_measurements": ["On 13 measured peak cross sections of main-group molecules (etchants, CO2 and halides of Si, Ga, Ge and Sn), BEB on Hartree–Fock's levels is off by a mean of 1.54 Å² (20.6%), and it misses the limits that were set beforehand (20% in values, 50% in their differences, and 85% of those with the right sign). Its mean signed error is -9.8%, and its largest is 3.71 Å². Its differences between related molecules are 38% off, and 10 of the 11 that are clearly not zero have the right sign. On those 13, BEB on G₀W₀'s levels is off by 22.7%, and misses the limits too. On 7 more (alcohols, oxides of nitrogen and C2H2), which are too few to judge, the two are off by 12.5% and 20.6%, or 16.1% and 19.5% with a rough value for SiMe4.", "The rates, and the cross sections away from the peak, aren't checked.", "On 240 measured photoelectron bands up to 20 eV, of 50 small closed-shell molecules with no metal (matched in order), G₀W₀ is off by a mean of 0.24 eV (1.6%) and at most 1.0 eV, which passes the limit of 3% that was set beforehand. On 58 measured first bands of closed shells, many with heavy atoms, G₀W₀ is off by a mean of 0.15 eV (1.3%) and at most 0.5 eV, which passes the limit of 3% that was set beforehand. Radicals' aren't checked.", "On 16 measured polarisabilities (of hydrides, halides, three metallocenes and OsO4), ωB97M-V is off by a mean of 0.31 Å³ (3.6%), which passes the limit of 6% that was set beforehand, as do its trends. It had no case like this one, so this counts as unchecked."], "vertical_ionisation_energy_eV": {"ωB97M-V": 8.39, "PBE0-D3(BJ)": 8.14, "r²SCAN-D4": 8.0, "B2GP-PLYP-D3(BJ)": 8.32}, "Hartree–Fock_orbitals_[binding_eV,kinetic_eV,electrons]": [[9.3, 35.9, 2, "moved to the ionisation energy"], [9.6, 34.9, 2], [11.1, 43.3, 2], [12.6, 29.9, 2], [12.8, 34.4, 2], [13.7, 28.2, 8], [14.1, 25.3, 2], [14.3, 31.1, 4], [14.7, 30.3, 2], [15.6, 27.9, 4], [16.4, 27.5, 2], [17.4, 32.7, 2], [18.3, 29.2, 2], [18.8, 28.1, 2], [21.1, 35.8, 2], [23.1, 38.3, 2], [24.1, 36.8, 4], [25.3, 39.2, 2], [26.6, 37.2, 2], [28.4, 50.3, 2], [30.0, 344.0, 10], [34.5, 47.3, 2], [121.1, 166.8, 6], [177.1, 88.6, 2], [305.3, 435.9, 14], [424.6, 601.9, 2]], "BEB_cross_section_Å²": {"10 eV": 0.359, "12 eV": 1.09, "15 eV": 3.03, "20 eV": 8.19, "30 eV": 15.9, "50 eV": 22.6, "70 eV": 24.1, "100 eV": 23.6, "200 eV": 18.9, "500 eV": 11.3, "1000 eV": 6.91}, "its_peak": {"eV": 76, "Å²": 24.1}, "BEB_rate_coefficient_for_Maxwellian_electrons_m³_per_s": {"kT = 2 eV": {"value": 6.3e-16, "with_the_methods'_highest_and_lowest_ionisation_energies": [6.3e-16, 7.3e-16]}, "kT = 3 eV": {"value": 4.7e-15, "with_the_methods'_highest_and_lowest_ionisation_energies": [4.7e-15, 5.1e-15]}, "kT = 5 eV": {"value": 3e-14, "with_the_methods'_highest_and_lowest_ionisation_energies": [3e-14, 3.1e-14]}, "kT = 10 eV": {"value": 1.6e-13, "with_the_methods'_highest_and_lowest_ionisation_energies": [1.6e-13, 1.6e-13]}}, "on_G₀W₀'s_levels": {"G₀W₀_levels_[binding_eV,kinetic_eV,electrons,make-up]": [[8.6, 38.3, 2, "70% C 2p"], [8.9, 37.6, 2, "72% C 2p"], [10.0, 46.6, 2, "46% N 2p, 25% C 2p"], [11.8, 30.5, 2, "53% C 2p, 44% H 1s"], [11.9, 35.4, 2, "76% C 2p, 20% H 1s"], [12.8, 29.9, 4, "56% C 2p, 34% H 1s"], [13.1, 27.9, 6, "58% C 2p, 35% H 1s"], [13.3, 29.6, 2, "57% C 2p"], [13.3, 32.7, 2, "55% C 2p, 31% H 1s"], [13.9, 31.1, 2, "56% C 2p, 37% H 1s"], [14.6, 28.7, 4, "61% C 2p, 32% H 1s"], [15.2, 28.5, 2, "63% C 2p, 29% H 1s"], [16.1, 34.1, 2, "49% C 2p, 22% H 1s"], [17.0, 29.7, 4, "51% C 2p, 21% H 1s"], [18.9, 38.5, 2, "32% H 1s, 29% C 2p"], [20.5, 43.5, 2, "30% H 1s, 30% C 2s"], [20.9, 53.5, 2, "47% C 2s, 37% H 1s"], [21.2, 45.0, 2, "46% C 2s, 35% H 1s"], [22.1, 57.2, 2, "43% C 2s, 25% H 1s"], [23.7, 238.6, 2, "63% Ga 3d"], [23.9, 209.1, 2, "55% Ga 3d, 20% C 2s"], [23.9, 275.3, 2, "76% Ga 3d"], [24.0, 332.2, 6, "93% Ga 3d"], [24.8, 46.7, 2, "55% C 2s"], [29.4, 47.1, 2, "42% N 2s, 26% C 2s"], [103.3, 165.6, 6, "100% Ga 3p", "DFT's"], [154.2, 87.9, 2, "99% Ga 3s", "DFT's"], [279.4, 435.5, 14, "99% C 1s", "DFT's"], [393.5, 601.4, 2, "100% N 1s", "DFT's"]], "BEB_cross_section_Å²": {"10 eV": 0.408, "12 eV": 1.3, "15 eV": 4.08, "20 eV": 10.0, "30 eV": 18.7, "50 eV": 25.5, "70 eV": 26.9, "100 eV": 26.1, "200 eV": 20.8, "500 eV": 12.4, "1000 eV": 7.64}, "its_peak": {"eV": 73, "Å²": 26.9}, "BEB_rate_coefficient_for_Maxwellian_electrons_m³_per_s": {"kT = 2 eV": 7.8e-16, "kT = 3 eV": 5.9e-15, "kT = 5 eV": 3.7e-14, "kT = 10 eV": 1.9e-13}, "agreement": "Its first level, at 8.59 eV, is 2% above ωB97M-V's vertical ionisation energy without its spin–orbit shift. Its peak is 11% above that on Hartree–Fock's levels, and its rate at kT = 3 eV is 25% above theirs."}, "in_ωB97M-V": {"dipole_moment_D": 3.7, "mean_polarisability_Å³": 18.3}, "atoms_in_ωB97X-D3(BJ)_Å": "Ga 0.000 0.000 0.000; C 1.482 -0.930 -0.952; H 1.878 -1.793 -0.391; H 2.326 -0.260 -1.187; H 1.110 -1.319 -1.915; C -1.443 -1.154 0.740; H -2.206 -0.595 1.307; H -1.047 -1.948 1.394; H -1.965 -1.661 -0.090; C -0.384 1.888 -0.567; C 0.026 2.796 0.604; C 1.240 2.216 1.331; N 0.982 0.820 1.759; C 2.231 0.125 2.090; C 0.066 0.772 2.907; H -1.434 2.066 -0.848; H 0.227 2.127 -1.454; H -0.808 2.905 1.318; H 0.279 3.824 0.288; H 1.543 2.824 2.205; H 2.092 2.182 0.635; H 2.012 -0.922 2.342; H 2.903 0.138 1.223; H 2.736 0.603 2.950; H 0.501 1.299 3.777; H -0.127 -0.274 3.176; H -0.893 1.236 2.647", "run_times": ["ωB97X-D3(BJ) relaxations of a neutral species, with its vibrations, and its single points in four functionals and with spin–orbit coupling, and its ions at that structure, its Hartree–Fock orbitals and its dipole in small fields, in PySCF (27 atoms): 1,485 s on 8 vCPUs (AMD EPYC).", "ωB97X-D3(BJ) single points of a neutral and its cation, with the neutral's Hartree–Fock orbitals and G0W0 levels, in PySCF (27 atoms): 598 s on 8 vCPUs (AMD EPYC)."]}